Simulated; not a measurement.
{"formula": "LaSeF", "space_group": "P6_3/mmc", "property": "point defect", "of": {"defect": "Br on Se's site"}, "method": {"name": "HSE06 supercell at one k-point, with the atoms held where r²SCAN left them after a search in PBEsol, and corrected for its size", "program": "VASP 6.6.1, with our DFT code for the band gap and the permittivities, and pydefect 0.10.1 for the correction", "known_error": "Twenty donors' levels were 0.13 eV from measured ones on average, but the eight deeper than 0.1 eV were 0.3 off and the worst 1.2."}, "notes": ["Charges from +1 to −1 were calculated, in a supercell of 48 atoms whose images lie 11.0 Å apart. There, at one mean-value k-point, away from Γ, VASP relaxed nine defect structures with PBEsol, and then, with r²SCAN, the best at each charge that the defect held. A relaxation stops, often at its first step in the second functional, once it is predicted to gain under 4 meV more in the first or 8 meV in the second, and that gain is counted. One that runs out of steps may have up to 50 meV left. The size correction (after Kumagai and Oba) uses a static permittivity of 18 to 21 by axis.", "Only the nearest neighbours are listed, so longer bonds may be left out.", "The remaining notes are on the crystal's structure and ground state.", "The gap in r²SCAN is typically 20 to 30% too narrow, by our tests."], "caution": "Some of these results are doubtful; see the notes after them.", "values": {"host_band_gap_eV": 2.63, "stable_charges": [1, 0], "transition_levels": [{"charges": "+1/0", "above_valence_band_eV": 2.61, "below_conduction_band_eV": 0.02, "kind": "shallow donor"}]}, "structure": {"cell": {"a": 4.223, "c": 8.247}, "sites": [["La", "2c", "1/3", "2/3", 0.25], ["Se", "2a", 0, 0, 0], ["F", "2d", "1/3", "2/3", 0.75]], "relaxed_in": "r²SCAN", "starting_structure": "a calculated one from the Materials Project"}, "ground_state": {"method": "r²SCAN", "program": "our DFT code", "energy_above_hull_meV_per_atom": 0, "magnetic_order": "none"}, "notes_on_the_results": {"notes": ["VASP then ran HSE06 on two of the defect's structures and on the perfect cell, with the atoms held. Those are the states that were stable in r²SCAN or might become so, and the hybrid hasn't tested any other charge. The valence-band top is the perfect cell's highest level, moved by r²SCAN's step from its k-point to the true top, and the gap of 2.6 eV is HSE06's by our DFT code.", "As the Fermi level rises through the gap, the defect's charge goes from +1 to 0. (+1/0) is shallow: no deeper state of its electron was found, and a hydrogen-like model with a calculated band mass of 0.45 free-electron masses binds it by roughly 0.018 eV. No negative state was found to be stable in the gap.", "Counting from the valence-band top, the study from r²SCAN's energies, in the same gap, has (+1/0) shallow, about 0.018 eV from the conduction-band bottom by a hydrogen-like model.", "At a charge of +1, it has 6 F at 3.13 Å, 6 La at 3.29 Å and 8 Se at 4.14 to 4.20 Å, where Se had 6 La at 3.19 Å, 6 F at 3.19 Å and 8 Se at 4.12 to 4.22 Å.", "In HSE06 some of the charge is in a band at a charge of 0, so that state is left out.", "Much of the conduction-band bottom lies on La, whose 4f levels r²SCAN misplaces, so the defect's levels are less sure than usual. At a charge of −1 the extra electrons spread widely from each of the search's usual starting structures that settled in PBEsol, whose conduction band lies too low. So three distorted starting structures were relaxed again at a k-point where that band lies 0.34 eV higher. None gave a settled structure with those electrons localised in the gap. A DX centre isn't ruled out.", "These further numbers aren't settled. A state at a charge of 0 isn't counted, since some of the charge is in a band. If it is counted, then by HSE06's own states, at +1 and 0, (+1/0) lies 0.41 eV inside the conduction band. The energy of so spread an electron depends on the cell. At its one k-point, the perfect crystal's lowest empty level lies 0.67 eV above the conduction-band bottom, and the electron gains up to 0.13 eV by exchange with itself.", "A shallow level's depth isn't the hybrid's own, since the model takes its mass and permittivity from the study in r²SCAN. HSE06 often makes so wide a gap too narrow, by a few tenths of an eV or, in the widest, by over 2 eV, so levels may lie further from one edge or both than is given, and one just inside the true gap may be missed.", "The remaining notes are on the crystal's structure and ground state.", "Only estimates put some other structures of this formula higher, so one may still be lower. They rest partly on a stored DFT result in our DFT code's r²SCAN+D4, shifted by a fit to the scale of our DFT code's r²SCAN, and partly on structures that a learned potential relaxed, and DFT didn't."]}, "run_times": {"this_property": ["Our DFT code, r²SCAN single point (6 atoms, 108 k-points): 6 s on 4 vCPUs (AMD EPYC).", "Our DFT code, HSE06 single point (6 atoms, 108 k-points): 20 s on 16 vCPUs (AMD EPYC).", "Our DFT code, r²SCAN single point with band energies (6 atoms, 196 k-points, bands at 4 k-points): 6 s on 4 vCPUs (AMD EPYC).", "Our DFT code, r²SCAN DFPT Γ-point phonons, permittivity and Born charges with their ground state (6 atoms, 196 k-points, further k-points of its own for the field's response): 24 s on 16 vCPUs (AMD EPYC).", "pydefect, finite-size charge corrections, 10 runs: 2 to 3 s each on 4 vCPUs, summing to 24 s.", "Its runs, timed or not, include those on the perfect crystal, and the semilocal search for the defect's structures."]}}